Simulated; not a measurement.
{"material": "amorphous La₀.₈Ba₀.₂O₁.₄ on SiGe", "family": "amorphous insulators on silicon, germanium and other cubic channels", "design": {"channel": "SiGe", "host": "La", "guest": "Ba", "share": 0.2, "nitrogen": 0}, "what": "one cell of amorphous La₀.₈Ba₀.₂O₁.₄", "formula": "Ba8La32O56", "method": "Quenched from the melt with the learned potential PET-MAD, which also gave the vibrations, and relaxed with its cell in r²SCAN (our DFT code). The gap with vibrations is from one snapshot, so its difference from the gap at rest is noisy. A gap is at Γ. It passes over one filled level for every 20 anions, and up to as many empty ones that are spread over fewer than ten atoms. The optical permittivity is from r²SCAN in VASP.", "check_against_measurements": {"summary": "This method failed its check, against internal photoemission from one group on 12 channels and photoemission from seven groups on silicon. Between channels, a change in the insulator's conduction edge over the channel's valence edge was 0.68 eV off (root mean square), where 0.5 was allowed and predicting no change gives 0.70. A change of insulator was 0.69 eV off for electrons, against 0.64, and 0.87 for holes, against 0.92. Without silica, both were about twice as far off as predicting no change. Against internal photoemission, the conduction edges of insulators other than silica lay 0.5 eV too low on silicon, on average, and 0.5 eV too high on germanium. Barriers for holes were 0.7 eV too high on average, and Al₂O₃'s and HfO₂'s on silicon 0.9 to 2.3 eV too high. Nine of the alloy channels weren't compared, SiGe among them. The channel's gap, which the barrier for electrons subtracts, is unchecked, as are the density, the permittivity and the bonds.", "properties": {}}, "caveats": ["By our own rule, a cell is partly crystallised if its cations' strongest Bragg peak is over half a perfect crystal's. Glassy ones have 0.15 to 0.4 of it, and some lie between.", "The hybrid's gaps of these glasses can miss those of real films by about 2 eV either way. Silica's is 9.9 eV against a measured 8.9 (Afanas'ev and Stesmans, 2000)."], "quench_ps": 13.8, "partly_crystallised": false, "density_g_cm3": 5.605, "optical_permittivity_zz": 3.851, "gap_ev": {"r2scan": 2.83, "hse06": 3.748, "dielectric_dependent_pbe0": 4.555, "dielectric_dependent_pbe0_with_vibrations": 4.475}, "cations": {"Ba": {"anions_around": 5.25, "median_bond_angstrom": 2.704}, "La": {"anions_around": 5.969, "median_bond_angstrom": 2.441}}, "largest_force_left_ev_angstrom": 0.024, "structure_from_learned_potential": {"lattice_angstrom": [[12.364, 0.0, 0.0], [0.0, 12.364, 0.0], [0.0, 0.0, 12.364]], "sites_fractional": [["La", 0.0497, 0.9174, 0.0042], ["La", 0.0778, 0.0124, 0.7296], ["O", 0.4413, 0.8521, 0.2157], ["Ba", 0.1784, 0.1374, 0.3507], ["O", 0.2016, 0.0404, 0.5657], ["O", 0.4264, 0.5412, 0.5911], ["O", 0.1451, 0.2101, 0.7578], ["La", 0.97, 0.2359, 0.8193], ["O", 0.6951, 0.0988, 0.5401], ["La", 0.2588, 0.5558, 0.6867], ["O", 0.9424, 0.7821, 0.105], ["O", 0.6729, 0.5755, 0.7335], ["La", 0.3117, 0.9648, 0.1302], ["La", 0.8243, 0.8903, 0.2145], ["O", 0.7001, 0.714, 0.1864], ["O", 0.4453, 0.4227, 0.2247], ["O", 0.5805, 0.1696, 0.2984], ["O", 0.937, 0.88, 0.8393], ["O", 0.0723, 0.5793, 0.5933], ["La", 0.0368, 0.7408, 0.7677], ["Ba", 0.6701, 0.2836, 0.4457], ["O", 0.1742, 0.569, 0.0852], ["La", 0.2272, 0.4089, 0.1791], ["O", 0.4349, 0.6363, 0.0904], ["La", 0.3961, 0.435, 0.4275], ["O", 0.1495, 0.7699, 0.3651], ["La", 0.5165, 0.1637, 0.9218], ["O", 0.6908, 0.7812, 0.9294], ["O", 0.3535, 0.0672, 0.2857], ["La", 0.4616, 0.4586, 0.9809], ["Ba", 0.4257, 0.925, 0.7808], ["La", 0.4735, 0.7129, 0.5578], ["La", 0.7145, 0.1631, 0.705], ["La", 0.5861, 0.5393, 0.2099], ["O", 0.2443, 0.409, 0.5542], ["O", 0.7248, 0.4668, 0.3247], ["O", 0.3661, 0.139, 0.8112], ["La", 0.0444, 0.497, 0.9515], ["O", 0.0569, 0.3368, 0.2755], ["O", 0.6643, 0.9635, 0.1266], ["O", 0.9008, 0.0196, 0.0861], ["La", 0.5487, 0.4354, 0.6967], ["La", 0.2321, 0.1938, 0.9357], ["La", 0.0701, 0.6798, 0.2017], ["O", 0.3875, 0.8259, 0.4375], ["O", 0.7329, 0.3551, 0.6504], ["O", 0.8343, 0.0654, 0.3034], ["La", 0.3486, 0.7091, 0.2875], ["O", 0.1612, 0.8721, 0.8479], ["O", 0.1574, 0.6126, 0.8481], ["O", 0.908, 0.1054, 0.6918], ["O", 0.3316, 0.3352, 0.0335], ["O", 0.1919, 0.803, 0.1045], ["La", 0.2224, 0.8617, 0.5176], ["La", 0.2817, 0.7037, 0.9731], ["La", 0.5568, 0.8072, 0.0729], ["O", 0.4022, 0.8528, 0.9704], ["O", 0.8525, 0.8195, 0.3881], ["O", 0.237, 0.5365, 0.33], ["O", 0.2897, 0.2994, 0.3285], ["O", 0.1449, 0.0679, 0.1421], ["Ba", 0.7253, 0.6578, 0.4089], ["La", 0.9846, 0.7178, 0.4842], ["La", 0.7263, 0.7536, 0.7459], ["La", 0.8031, 0.6589, 0.0213], ["La", 0.9978, 0.178, 0.1087], ["O", 0.8992, 0.4065, 0.8545], ["O", 0.6623, 0.5155, 0.036], ["O", 0.4963, 0.3251, 0.5449], ["O", 0.9386, 0.544, 0.1006], ["O", 0.5787, 0.8169, 0.6645], ["O", 0.9755, 0.5744, 0.3504], ["O", 0.0865, 0.3168, 0.0005], ["O", 0.4977, 0.6214, 0.3723], ["O", 0.8976, 0.6324, 0.8471], ["La", 0.8915, 0.4327, 0.2409], ["Ba", 0.8646, 0.0082, 0.494], ["Ba", 0.5176, 0.983, 0.3674], ["La", 0.7175, 0.1411, 0.1764], ["O", 0.0527, 0.0945, 0.9238], ["O", 0.8345, 0.6751, 0.5984], ["O", 0.8378, 0.2895, 0.1281], ["O", 0.3067, 0.7428, 0.6452], ["O", 0.3925, 0.5123, 0.8243], ["O", 0.0465, 0.8554, 0.6072], ["La", 0.7386, 0.3521, 0.9697], ["Ba", 0.7788, 0.9834, 0.9213], ["O", 0.605, 0.0453, 0.8107], ["Ba", 0.3067, 0.2133, 0.6283], ["La", 0.1106, 0.457, 0.4398], ["La", 0.8424, 0.5053, 0.7003], ["La", 0.4351, 0.2289, 0.2001], ["O", 0.5703, 0.3392, 0.8596], ["O", 0.3831, 0.1127, 0.0469], ["O", 0.7921, 0.1931, 0.8897], ["O", 0.5948, 0.2551, 0.0734]]}, "structure_after_r2scan": {"lattice_angstrom": [[12.455, -0.476, -0.053], [-0.476, 12.5, -0.165], [-0.053, -0.165, 12.274]], "sites_fractional": [["La", 0.0467, 0.9288, 0.0086], ["La", 0.0566, 0.0132, 0.7134], ["O", 0.4451, 0.8506, 0.2094], ["Ba", 0.1819, 0.1283, 0.3482], ["O", 0.2077, 0.0483, 0.5519], ["O", 0.4391, 0.5542, 0.6063], ["O", 0.1321, 0.1947, 0.7584], ["La", 0.9606, 0.2334, 0.8208], ["O", 0.6601, 0.1031, 0.5364], ["La", 0.2696, 0.5686, 0.693], ["O", 0.9387, 0.7859, 0.0983], ["O", 0.688, 0.5805, 0.7056], ["La", 0.3156, 0.9539, 0.1292], ["La", 0.8124, 0.8779, 0.2169], ["O", 0.6934, 0.7199, 0.1715], ["O", 0.4571, 0.4216, 0.2284], ["O", 0.5773, 0.178, 0.2951], ["O", 0.92, 0.8722, 0.7972], ["O", 0.0955, 0.5863, 0.5908], ["La", 0.0435, 0.74, 0.7604], ["Ba", 0.6649, 0.2917, 0.4463], ["O", 0.1712, 0.5679, 0.098], ["La", 0.2292, 0.4098, 0.1864], ["O", 0.4369, 0.6266, 0.1001], ["La", 0.4009, 0.442, 0.4332], ["O", 0.1703, 0.7758, 0.3605], ["La", 0.515, 0.1564, 0.9155], ["O", 0.6976, 0.7748, 0.9209], ["O", 0.3491, 0.0642, 0.2844], ["La", 0.463, 0.454, 0.9898], ["Ba", 0.3649, 0.9313, 0.7978], ["La", 0.4916, 0.7267, 0.5661], ["La", 0.7, 0.1637, 0.702], ["La", 0.5963, 0.5501, 0.2225], ["O", 0.2486, 0.4157, 0.5646], ["O", 0.7323, 0.4742, 0.3319], ["O", 0.3563, 0.151, 0.8127], ["La", 0.0394, 0.4972, 0.9545], ["O", 0.0547, 0.3351, 0.2682], ["O", 0.662, 0.9646, 0.092], ["O", 0.897, 0.0276, 0.1203], ["La", 0.5567, 0.44, 0.6986], ["La", 0.2254, 0.1833, 0.9405], ["La", 0.0679, 0.6917, 0.194], ["O", 0.4058, 0.8252, 0.4444], ["O", 0.7277, 0.3573, 0.6512], ["O", 0.7446, 0.0099, 0.3224], ["La", 0.3615, 0.7074, 0.2946], ["O", 0.1521, 0.9161, 0.8414], ["O", 0.1535, 0.618, 0.8497], ["O", 0.8834, 0.1048, 0.6843], ["O", 0.3258, 0.3258, 0.0436], ["O", 0.1801, 0.8063, 0.0902], ["La", 0.2444, 0.8739, 0.5165], ["La", 0.2909, 0.6779, 0.9826], ["La", 0.5574, 0.8058, 0.0592], ["O", 0.3943, 0.8412, 0.9694], ["O", 0.8732, 0.8034, 0.381], ["O", 0.2553, 0.5334, 0.3435], ["O", 0.2889, 0.2989, 0.3278], ["O", 0.1489, 0.0707, 0.1109], ["Ba", 0.7365, 0.6572, 0.4478], ["La", 0.0078, 0.7177, 0.4744], ["La", 0.7594, 0.7595, 0.741], ["La", 0.7994, 0.6567, 0.015], ["La", 0.9978, 0.1892, 0.1116], ["O", 0.8958, 0.4047, 0.8549], ["O", 0.6589, 0.5087, 0.0432], ["O", 0.497, 0.3359, 0.5473], ["O", 0.9292, 0.5444, 0.0994], ["O", 0.6681, 0.8072, 0.5808], ["O", 0.998, 0.5679, 0.3493], ["O", 0.0803, 0.318, 0.9903], ["O", 0.5054, 0.6248, 0.3865], ["O", 0.9021, 0.6324, 0.8478], ["La", 0.8927, 0.4362, 0.2453], ["Ba", 0.8028, 0.9697, 0.5132], ["Ba", 0.5284, 0.9943, 0.3762], ["La", 0.7095, 0.1276, 0.1785], ["O", 0.0073, 0.0926, 0.9251], ["O", 0.8813, 0.6761, 0.614], ["O", 0.8367, 0.281, 0.1366], ["O", 0.3258, 0.7614, 0.6585], ["O", 0.3774, 0.5382, 0.8574], ["O", 0.075, 0.8493, 0.6038], ["La", 0.7349, 0.3474, 0.9803], ["Ba", 0.7826, 0.9904, 0.9182], ["O", 0.5944, 0.0362, 0.8042], ["Ba", 0.2988, 0.2228, 0.6339], ["La", 0.1187, 0.4582, 0.4468], ["La", 0.8494, 0.503, 0.7012], ["La", 0.4339, 0.2274, 0.1982], ["O", 0.5645, 0.344, 0.863], ["O", 0.3806, 0.1011, 0.0371], ["O", 0.7771, 0.1941, 0.8893], ["O", 0.5961, 0.2409, 0.0721]]}, "run_times": ["r²SCAN and HSE06 on the channel's crystal in our DFT code (8 atoms): 40 s on 16 vCPUs (AMD EPYC).", "melt, quench and vibrations of the glass with PET-MAD, 6 runs (96 atoms): 1,049 to 1,125 s each on 4 vCPUs (Intel Xeon).", "r²SCAN relaxation of the glass in our DFT code, 6 runs (96 atoms): 147 to 1,349 s each on 16 vCPUs (AMD EPYC, Intel Xeon).", "levels of the glass in our DFT code, once with HSE06 and twice with dielectric-dependent PBE0, 6 runs (96 atoms): 417 to 1,288 s each on 16 vCPUs (AMD EPYC, Intel Xeon).", "melt and quench of the insulator on the channel with PET-MAD, 10 runs (212 atoms): 478 to 1,056 s each on 16 vCPUs (AMD EPYC, Intel Xeon).", "r²SCAN relaxation of the stack in our DFT code, 10 runs (212 atoms): 218 to 585 s each on 16 vCPUs (AMD EPYC, Intel Xeon)."]}